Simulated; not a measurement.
{"property": "capture of carriers at a defect's level", "host": "4H-SiC", "formula": "SiC", "space_group": "P6_3mc", "defect": "Mg on a site of Si next to an interstitial O", "symbol": "Mg_Si–O_i", "level": "(-1/-2)", "lies_on": "the quasi-cubic site of Si", "method": "Every value is calculated by DFT, and not measured, in our plane-wave PAW DFT code. Each is under its method's name: the screened hybrid HSE06; DD-r²SCAN, which is r²SCAN with a share of 1/ε∞ = 0.151 of unscreened exact exchange; the middle-range hybrid HISS; or plain r²SCAN, whose gap is too narrow. The cell has 160 sites, on r²SCAN's lattice, with a shifted 2×2×2 k-mesh and smooth cutoffs centred on 510 eV (HSE06 and HISS) and 540 eV (DD-r²SCAN and r²SCAN). Each charge's start came from a search of many sites, shapes and spins in r²SCAN and HSE06, on an earlier build, or from further HSE06 relaxations that bettered it. HSE06 relaxed those starts. To find two states that a downhill path joins, one charge's structure is then given the other charge and relaxed. Each method relaxed both states at those spins, and followed each along the line through the minima, with closed shells kept unpolarised. Lower electronic states were searched for at both minima's structures, and not at the other points. The points take a looser SCF tolerance than the default, which moved a test's energy by under 0.2 meV. Where the carrier leaves its orbital on the defect, the difference of the two curves is extended as a straight line. Levels have Kumagai and Oba's correction (Phys. Rev. B 89, 195205), and count from that method's own band edges. The ions beyond the cell are added, as a second vibration that a point charge displaces, to the relaxation energies, Huang–Rhys factors, light, barriers and cross-sections. Cross-sections follow Alkauskas, Yan and Van de Walle (Phys. Rev. B 90, 075202), on each method's anharmonic curves. All take HSE06's electron–phonon coupling with the bands within 26 meV of the edge, uncorrected for the cell's charge, and a point charge's Sommerfeld factor at HSE06's harmonic mean mass. That analysis is by our own code. There is no spin–orbit coupling, dispersion term, vibrational entropy or narrowing of the gap by vibrations.", "lab_check": {"result": "This kind missed most of the marks that were set before it was compared with measurements. Only its levels passed. The figures are HSE06's, mostly for Si, Ge and GaN, and no gate oxide or silicon nitride was checked.", "levels": "Passed in HSE06 and DD-r²SCAN, and missed in the other two. 55 of 57 were found, and missed by 0.13 eV on average (10% of the gap), and by up to 0.67. DD-r²SCAN's missed by 0.13, HISS's by 0.18 and r²SCAN's by 0.28. Differences within a host missed by 0.14 eV, which is 90% of their mean size, though those over 0.2 eV had the right sign in 93% of pairs. The only three in oxides (Ga₂O₃ and ZnO) were all about 0.4 eV too shallow (34 to 71% of their depth). HSE06's gaps of GaN and AlN are 8% too narrow, and the other hybrids' 5 to 16% too wide. Oxides' gaps may be further off.", "relaxation_energies": "Missed. 20 were too large by 0.17 eV on average (53% of the measured mean), as an offset and not a factor, and the other hybrids' were larger still. In GaN about 0.07 eV of that comes from how the measured ones are defined. Changes within a host were good to 28%, and those over 0.1 eV had the right sign in 96% of pairs. Ten phonon energies were 37% too low, largely as they leave out the ions beyond the cell.", "light": "Missed. All 16 energies were too low, by 0.45 eV on average (17%; DD-r²SCAN's missed by 12% and HISS's by 11%) and by up to 1.3 in ZnO, though changes over 0.2 eV within a host all had the right sign. Ten widths in GaN were within 11% on average, but their order was unreliable.", "cross_sections": "Missed badly. 30 of 44 got a value. The 16 that release under three times their relaxation energy were off by a median factor of 10, and by up to 10⁵. The other 14 were off by a median factor of about 6,000, and by up to 10¹⁰ or more, nearly all too low, as were all 7 at attractive centres.", "barriers": "Missed. The cross-sections' own had a value for only 11, which missed by 0.02 eV on average, or as much as their size. Of the 16 classical barriers on the curves, 8 were under 0.1 eV, and the rest were 0.12 to 2.3 eV. So a high barrier or a small cross-section here doesn't show that the real capture is slow."}, "known_error": "A random sample, of 69 levels of 25 defects, was repeated in HSE06 in a cell about twice as large, at one k-point. In gaps over 2 eV the levels moved by 0.3% of the gap on average, the relaxation energies by 1.5% of their mean and the barriers by 5% of theirs. In narrower gaps those were 1.3%, 7% and 27%, the last mostly in a few cases. Cross-sections typically moved under twofold, but at worst by over 10⁵ (in Ge). By the later, fuller set of those repeats, about one in nine distances between the minima, and one in seven Huang–Rhys factors, moved by 10% or more. Searching 26 crossings in all coordinates changed their barriers by about 20% of their mean, and lowered 5 by over 0.1 eV. In a small cell, VASP's HSE06 repeated 172 sums of the two relaxation energies to 0.3% of their mean in the wider gaps, and to 0.5% in the narrower. In one more it ended in another electronic state, and was 55% higher. A barrier that rests on an extended curve is rough. Searching 61 defects again, with three times the random moves, found a lower state at 7 of their 183 stable charges (4%).", "definitions": "Q is the mass-weighted distance along the straight line from the higher charge's minimum (x = 0) to the lower's (x = 1). A charge's relaxation energy is its energy at the other's structure above its own minimum. Its phonon energy is from the cell's curvature along Q about that minimum, and its Huang–Rhys factor counts the phonons in its relaxation. A barrier on the curves is the least classical energy at which the two states meet, with the carrier at its band's edge. Tunnelling or a crossing off the line can make a real activation energy far lower, and a repulsive centre's field adds to it. Marcus's is (released − λ)²/4λ, for the mean relaxation energy λ, where the two are within twofold. A capture is inverted if it releases more than the final charge's relaxation energy. Light's energies are vertical ones, between the level and that band's edge. They're given where they lie in the gap and both charges keep the carrier on the defect, and don't show that it glows. A width is at half height, for a Gaussian. It takes one vibration along the line for all those in the cell, and so is narrower than they would give wherever soft and stiff ones both take part. A cross-section is for direct capture by many phonons alone, into one final structure, and is the coefficient over √(3kT/m), with the density-of-states mass. It leaves out capture through excited or hydrogen-like states, other vibrations, Auger capture and light, so a real one can be far larger. The carrier is taken to be in its band, though many oxides trap holes by themselves. A host's atom between the sites, with an empty site beside it, has sometimes just swung aside by about 1 Å, with its bonds whole. A small v is a vacancy.", "notes_with_values_in_HSE06_unless_they_name_another_method": ["Some of these results are doubtful; see the notes after them."], "band_gap_eV": {"HSE06": 3.14, "DD-r²SCAN": 3.5, "HISS": 3.68, "r²SCAN": 2.61}, "level_above_valence_band_eV": {"HSE06": 1.44, "DD-r²SCAN": 1.63, "HISS": 1.77, "r²SCAN": 1.12}, "distance_between_the_minima_u½Å": {"HSE06": 1.13, "DD-r²SCAN": 1.13, "HISS": 1.18, "r²SCAN": 1.06}, "longest_move_of_an_atom_Å": {"HSE06": 0.12, "DD-r²SCAN": 0.12, "HISS": 0.12, "r²SCAN": 0.11}, "part_of_each_relaxation_energy_from_ions_beyond_the_cell_eV": 0.09, "states": [{"charge": -1, "net_spin_μB": 1, "structure_in_HSE06": "One Mg lies on a 4-fold site of Si, with 4 C at 2.09 to 2.33 Å and 1 O at 2.15 Å. One O lies between the sites, with 1 C at 1.42 Å, 1 Si at 1.60 Å and 1 Mg at 2.15 Å. Those two atoms are 2.15 Å apart. Of the host's other atoms, these have drawn apart: Si–C from 1.89 to 2.75 Å.", "relaxation_energy_eV": {"HSE06": 0.5, "DD-r²SCAN": 0.54, "HISS": 0.63, "r²SCAN": 0.37}, "phonon_energy_meV": {"HSE06": 54, "DD-r²SCAN": 56, "HISS": 57, "r²SCAN": 53}, "Huang_Rhys_factor": {"HSE06": 8.4, "DD-r²SCAN": 8.8, "HISS": 10.0, "r²SCAN": 6.1}}, {"charge": -2, "net_spin_μB": 0, "structure_in_HSE06": "One Mg lies on a 4-fold site of Si, with 4 C at 2.11 to 2.19 Å and 1 O at 2.19 Å. One O lies between the sites, with 1 C at 1.40 Å, 1 Si at 1.60 Å and 1 Mg at 2.19 Å. Those two atoms are 2.19 Å apart. Of the host's other atoms, these have drawn apart: Si–C from 1.89 to 2.80 Å.", "relaxation_energy_eV": {"HSE06": 0.58, "DD-r²SCAN": 0.61, "HISS": 0.67, "r²SCAN": 0.53}, "phonon_energy_meV": {"HSE06": 59, "DD-r²SCAN": 60, "HISS": 61, "r²SCAN": 59}, "Huang_Rhys_factor": {"HSE06": 9.1, "DD-r²SCAN": 9.3, "HISS": 10.0, "r²SCAN": 8.2}}], "electron_capture": {"reaction": "Mg_Si–O_i(-1) + e⁻ → Mg_Si–O_i(-2)", "centre": "repulsive", "energy_released_eV": {"HSE06": 1.7, "DD-r²SCAN": 1.88, "HISS": 1.91, "r²SCAN": 1.48}, "Marcus's_barrier_eV": {"HSE06": 0.61, "DD-r²SCAN": 0.74, "HISS": 0.61, "r²SCAN": 0.59}, "emitted_light_eV": {"HSE06": 1.11, "DD-r²SCAN": 1.27, "HISS": 1.24, "r²SCAN": 0.95}, "its_width_at_0_K_eV": {"HSE06": 0.46, "DD-r²SCAN": 0.47, "HISS": 0.49, "r²SCAN": 0.45}, "absorbed_light_that_frees_the_carrier_eV": {"HSE06": 2.2, "DD-r²SCAN": 2.41, "HISS": 2.53, "r²SCAN": 1.86}, "direct_multiphonon_cross_section_at_300_K_cm²": {"HSE06": 2.6e-22, "DD-r²SCAN": 3.4e-23, "HISS": 1e-22, "r²SCAN": 1.7e-21}, "its_range_among_the_hybrids_in_decades": 0.9, "in_HSE06": {"coupling_eV_per_u½Å": 0.0084, "coupling_taken_at": "Mg_Si–O_i(-2)", "Sommerfeld_factor_at_300_K": 0.014, "coefficient_at_300_K_cm³_per_s": 5.1e-15, "cross_section_cm²": {"150 K": 3.3e-23, "450 K": 1.3e-21}, "its_activation_energy_near_300_K_eV": 0.09}}, "hole_capture": {"reaction": "Mg_Si–O_i(-2) + h⁺ → Mg_Si–O_i(-1)", "centre": "attractive", "energy_released_eV": {"HSE06": 1.44, "DD-r²SCAN": 1.63, "HISS": 1.77, "r²SCAN": 1.12}, "barrier_rests_on_an_extended_curve_in": "HSE06, DD-r²SCAN, HISS and r²SCAN", "barrier_on_the_curves_eV": {"HSE06": "0.5 to 0.8, by where the extension begins", "r²SCAN": "0.3 to 0.4, by where the extension begins"}, "Marcus's_barrier_eV": {"HSE06": 0.38, "DD-r²SCAN": 0.49, "HISS": 0.49, "r²SCAN": 0.25}, "emitted_light_eV": {"HSE06": 0.94, "DD-r²SCAN": 1.09, "HISS": 1.15, "r²SCAN": 0.75}, "its_width_at_0_K_eV": {"HSE06": 0.36, "DD-r²SCAN": 0.39, "HISS": 0.46}, "absorbed_light_that_frees_the_carrier_eV": {"HSE06": 2.03, "DD-r²SCAN": 2.23, "HISS": 2.44, "r²SCAN": 1.65}, "doubts_on_the_cross_section": "An attractive centre often captures much faster through its hydrogen-like states.", "direct_multiphonon_cross_section_at_300_K_cm²": {"DD-r²SCAN": 2e-17, "HISS": 5.5e-17}, "its_range_among_the_hybrids_in_decades": 0.4, "in_HSE06": {"coupling_eV_per_u½Å": 0.073, "coupling_taken_at": "Mg_Si–O_i(-1)", "Sommerfeld_factor_at_300_K": 27.0}}, "agreement_between_methods": {"the_level_lies": {"in the gap's lower half": "HSE06, DD-r²SCAN, HISS and r²SCAN"}, "the_lower_barrier_on_the_curves_is": {"the electron's": "DD-r²SCAN", "neither, within 0.05 eV or both too high": "HISS"}, "the_electron's_capture_is": {"inverted": "HSE06, DD-r²SCAN, HISS and r²SCAN"}, "the_hole's_capture_is": {"inverted": "HSE06, DD-r²SCAN, HISS and r²SCAN"}, "range_of_λ_among_the_hybrids_as_percent_of_its_mean": 18}, "atoms_in_HSE06": {"orbital_that_takes_the_carrier": "By Löwdin's projections at x = 0.5 and one k-point, which can make like atoms differ, it has 56% on C5 (mostly p), 7% on C7 (mostly p), 7% on C6 (mostly p) and 5% on C4 (mostly p), and 7% on the half of the atoms that is furthest from the defect.", "bonds_and_near_distances_that_change_most_Å_from_-1_to_-2": ["C5–Mg1 2.334 → 2.147", "C5–Si5 1.806 → 1.761", "Si4–C5 1.806 → 1.761", "Si1–C5 1.829 → 1.788", "Mg1–O1 2.149 → 2.188", "Mg1–C4 2.161 → 2.192"], "columns": "atom | place at x = 0, in Å from the defect's middle | move to x = 1, in Å | moments at x = 0 and 1, in μB | Bader charges likewise", "nearest_atoms": ["O1 | -0.27 -0.15 -1.03 | 0.04 0.02 -0.09 | 0.03 0.00 | -1.49 -1.51", "Mg1 | 0.27 0.15 1.03 | -0.06 -0.03 -0.02 | 0.05 0.00 | 1.65 1.65", "C1 | 0.64 0.37 -1.99 | 0.04 0.02 -0.06 | 0.01 0.00 | -1.58 -1.58", "Si1 | -1.64 -0.95 -1.22 | 0.03 0.02 0.08 | 0.04 0.00 | 3.00 2.99", "C2 | 2.05 -0.79 0.48 | -0.01 0.01 -0.01 | 0.00 0.00 | -2.88 -2.88", "C3 | 0.33 2.17 0.48 | 0.00 -0.01 -0.01 | 0.00 0.00 | -2.88 -2.88", "C4 | 0.28 0.16 3.19 | 0.01 0.01 0.01 | 0.03 0.00 | -2.85 -2.87", "C5 | -1.72 -0.99 0.61 | 0.10 0.06 0.05 | 0.48 0.00 | -2.38 -2.89", "Si2 | 2.05 -0.69 -1.33 | 0.00 0.01 -0.01 | 0.00 0.00 | 2.89 2.89", "Si3 | 0.42 2.12 -1.33 | 0.01 -0.01 -0.01 | 0.00 0.00 | 2.89 2.89", "Si4 | -1.26 -2.61 1.28 | -0.04 0.05 -0.02 | 0.05 0.00 | 2.88 2.90", "Si5 | -2.89 0.21 1.28 | 0.02 -0.06 -0.02 | 0.05 0.00 | 2.88 2.90", "C6 | -2.81 -3.45 0.58 | -0.01 -0.03 0.01 | 0.06 0.00 | -2.81 -2.87", "C7 | -4.39 -0.71 0.58 | -0.03 0.01 0.01 | 0.06 0.00 | -2.81 -2.87"]}, "curves_in_HSE06": {"columns": "x | Q in u½Å | the cell's energy in eV above its own minimum, of Mg_Si–O_i(-1) | of Mg_Si–O_i(-2). Brackets mark a point that the curve leaves out, as one charge's electrons are changing their state there or before it, and a dash one that wasn't obtained.", "points": ["-2.43 | -2.74 | 2.590 | 4.924", "-1.77 | -2.00 | 1.395 | 3.366", "-1.16 | -1.30 | 0.598 | 2.122", "-0.56 | -0.63 | 0.142 | 1.158", "0.00 | 0.00 | 0.000 | 0.493", "0.25 | 0.28 | 0.028 | 0.282", "0.50 | 0.56 | 0.110 | 0.128", "0.75 | 0.85 | 0.244 | 0.032", "1.00 | 1.13 | 0.413 | 0.000", "1.52 | 1.71 | (0.654) | 0.150", "2.03 | 2.29 | – | 0.617", "2.53 | 2.86 | – | 1.420", "3.03 | 3.42 | – | 2.626"]}, "repeats": {"HSE06_in_96_sites_at_one_k_point": {"level_above_valence_band_eV": 1.53, "distance_u½Å": 1.12, "relaxation_energies_eV": [0.51, 0.58], "barriers_eV": {"electron": 0.48}, "sum_of_that_cell's_own_two_relaxation_energies_at_those_structures_eV": {"HSE06 in our DFT code": 0.885, "HSE06 in VASP 6.6.1, at 600 eV": 0.882}}}, "host_crystal": {"primitive_cell_Å": ["3.0779 0.0000 0.0000", "-1.5390 2.6655 0.0000", "0.0000 0.0000 10.0772"], "supercell_matrix": [[0, 4, 0], [2, -1, -1], [-5, -2, 0]], "nearest_image_Å": 12.3, "means_over_directions_in_r²SCAN": {"optical_permittivity": 6.64, "static_permittivity": 10.0, "mean_longitudinal_optical_phonon_meV": 121}, "masses_of_one_band_and_valley_in_HSE06": {"electron": {"density_of_states": 0.35, "harmonic_mean": 0.34}, "hole": {"density_of_states": 1.6, "harmonic_mean": 0.68}}}, "notes_on_the_results": {"notes_with_values_in_HSE06_unless_they_name_another_method": ["This Mg_Si–O_i(-1) lies 0.67 eV above the lowest that was found at that charge, and so is metastable. The level between the two charges' lowest states is at 2.11 eV from the valence band's edge.", "In r²SCAN the carrier changes its orbital on the defect between the minima. The curves keep to one orbital, so barriers beyond that change are less sure."]}, "run_times": ["HSE06 relaxation and search for lower electronic states in our DFT code, 4 runs (161 atoms): 28 to 33 s each on one H100.", "HSE06 in our DFT code: both charges' relaxations, the points of both curves, and the searches for lower electronic states, 2 runs (97 to 161 atoms): 73 to 218 s each on one H100.", "HSE06 relaxation of the perfect supercell, and band edges in the primitive cell, in our DFT code (160 atoms): 17 s on one H200.", "HSE06 electron–phonon couplings with the band edges in our DFT code (161 atoms): 160 s on one H100.", "DD-r²SCAN in our DFT code: both charges' relaxations, the points of both curves, and the searches for lower electronic states (161 atoms): 327 s on one H100.", "DD-r²SCAN relaxation of the perfect supercell, and band edges in the primitive cell, in our DFT code (160 atoms): 22 s on one H200.", "HISS in our DFT code: both charges' relaxations, the points of both curves, and the searches for lower electronic states (161 atoms): 247 s on one H100.", "HISS relaxation of the perfect supercell, and band edges in the primitive cell, in our DFT code (160 atoms): 24 s on one H200.", "r²SCAN in our DFT code: both charges' relaxations, the points of both curves, and the searches for lower electronic states (161 atoms): 1,547 s on 32 vCPUs (AMD EPYC 9755).", "r²SCAN relaxation of the perfect supercell, and band edges in the primitive cell, in our DFT code (160 atoms): 27 s on 32 vCPUs (AMD EPYC).", "HSE06 relaxation of the perfect supercell, and band edges in the primitive cell, in our DFT code (96 atoms): 26 s on one H100."]}